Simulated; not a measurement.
{"formula": "Mg2OSe", "space_group": "Pmmn", "property": "electric field gradients and quadrupole couplings", "method": {"name": "r²SCAN", "program": "dft", "known_error": "In our tests on 74 crystals, 83 quadrupole couplings of various elements lay typically 10% from the measured ones, and within 25% four times in five, though small ones can be far off."}, "notes": ["The gradients are for atoms at rest. Vzz is the tensor's principal value of largest size. A coupling is the size of eQVzz/h, for the isotope's tabulated quadrupole moment Q (Stone, IAEA, INDC(NDS)-0833, 2021). A site's number counts its element's sites in the structure's order.", "The remaining notes are on the crystal's structure and ground state.", "The gap in r²SCAN is typically 20 to 30% too narrow, by our tests."], "structure": {"origin_choice": 2, "cell": {"a": 3.684, "b": 4.047, "c": 8.092}, "sites": [["Mg", "2a", 0.25, 0.25, 0.1697], ["Mg", "2b", 0.25, 0.75, 0.4538], ["O", "2a", 0.25, 0.25, 0.4237], ["Se", "2a", 0.25, 0.25, 0.8339]], "relaxed_in": "r²SCAN", "starting_structure": "a calculated one from the Alexandria database"}, "values": {"sites": {"Mg1": {"Vzz_1e21_V_per_m2": -1.76, "asymmetry": 0.2, "Vzz_axis": "along c (towards a neighbouring O)", "isotope": "25Mg", "quadrupole_coupling_size_MHz": 8.48, "highest_NQR_line_MHz": 2.52}, "Mg2": {"Vzz_1e21_V_per_m2": 2.73, "asymmetry": 0.69, "Vzz_axis": "along c", "isotope": "25Mg", "quadrupole_coupling_size_MHz": 13.1, "highest_NQR_line_MHz": 3.65}, "O": {"Vzz_1e21_V_per_m2": -0.61, "asymmetry": 0.34, "isotope": "17O", "quadrupole_coupling_size_MHz": 0.379, "highest_NQR_line_MHz": 0.111}, "Se": {"Vzz_1e21_V_per_m2": 3.44, "asymmetry": 0.29}}}, "ground_state": {"method": "r²SCAN", "program": "dft", "energy_above_hull_meV_per_atom": 71, "magnetic_order": "none"}, "run_times": {"this_property": ["r²SCAN single point with electric field gradients (8 atoms, 320 k-points): 8 s on 4 vCPUs (AMD EPYC)."]}}